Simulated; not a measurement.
{"title": "Selective deposition: a molecule's loss from a full layer of aniline on amorphous TiO₂ with 4.1 OH per nm², by heat", "notation": "A star marks what is bound to the surface. Where an atom or a bond is called the face's, it may be the layer's.", "scope": "Only a few sorts of loss were searched, and “the by-product” is whatever leaves the layer. The molecule's going back as it came isn't among them. A step that takes a proton of the face's was tried only for a molecule with one nearby. No other isomer of what leaves was searched.", "series": [{"series": "Selective deposition: a molecule's loss from a layer of aniline on each surface, by heat", "what_changes": "the surface"}, {"series": "Selective deposition: a molecule's loss from a layer of each inhibitor on amorphous TiO₂ with 4.1 OH per nm², by heat", "what_changes": "the inhibitor"}], "method": {"slab": "The slab is a free film of fixed area, which a learned potential quenched from the melt and r²SCAN+rVV10 relaxed. Its lower part is held, and its back is bare. r²SCAN+rVV10 chose the places of three split water molecules on top, and found none of the potential's annealed forms lower. It carries a layer of C₆H₆N from aniline, held by N–Ti bonds, in place of some of the face's OH (aniline + OH* → C₆H₆N* + H₂O), with 4 in the cell, or 2.7 per nm². Learned potentials proposed that packing, and it's full by our own criterion. For each sort of loss up to three molecules were tried, from the half that the potential finds better held (or the nearest pairs, for a disulfide), and the easiest is given. A weaker one may go sooner, and the last ones later. For this record DFT relaxed all but the 47 held atoms of the slab's 161 (Ti₃₆C₂₄H₂₆N₄O₇₁), in a periodic cell of 13.00 by 13.00 Å at 120° (1.46 nm²) that is 30 Å high.", "dft": "Plane-wave PAW DFT in our DFT code, with a cutoff of 540 eV (around which the plane waves fade out), the Γ point alone, Gaussian smearing of 0.01 eV and a dipole correction. Each gas is one molecule in a box, at the same cutoff. Structures were converged on r²SCAN+rVV10's own forces, to 0.03 eV/Å unless a doubt says otherwise, by our optimiser, in which a learned potential only chooses the next point. Each energy is then a single point with a search for lower electronic states, magnetic ones included. The values in HSE06-D3(BJ), optB88-vdW and rev-vdW-DF2 are such single points on r²SCAN+rVV10's structures, and not those methods' own minima or saddles. VASP 6.6.1 repeated r²SCAN+rVV10's single points, with its own PAW datasets and a cutoff of 600 eV. ωB97M-V was run only where r²SCAN+rVV10 gives the slab a gap of over 1.2 eV in all the states concerned.", "search_for_reactions": "The sorts of reaction were chosen by rule, from the molecule's groups and the face's sites. Each was searched with the potential PET-MAD (PET-MAD-S 1.6, learned from r²SCAN without spin), with D3(BJ) added, from many conformers at a few sites of each kind, by climbing from half-made bonds and by driving them. DFT followed the likeliest paths of the likeliest sorts, going by their tops and by how firmly their products are held. A product is its own path's, and a lower one may lie at another site. A saddle has a negative curvature in DFT, and was followed down on both sides. No barrier was searched for between the layer and a path's own start. A lower path, or another reaction altogether, may exist.", "warnings": "The optimiser's points go through the program's interface for dynamics, which can warn of a trajectory's energy whenever the search jumps to an unrelated structure. A real change of electronic state at a given structure shows against its single point, and is then listed as a doubt.", "states": "All of these are r²SCAN+rVV10's, unless a key names another method. An atom's number is its place in the cell, and a bonded neighbour is any atom within about 1.3 times the sum of the covalent radii, which at a saddle can be a mere contact. Energies count from the surface before the step, with any arriving gas far away. An imaginary wavenumber is from DFT's curvature along a direction that the optimiser's model gave, so its size is a lower limit. A slab's gap and edges are those of the whole thin slab at its k-points, surface states and underside included, so they aren't the material's own. Where a molecule has no bound empty level, its LUMO is a state of its box. The dipole is the whole cell's, and is positive where its positive end is on top. Lists of vibrations hold the other atoms still, and so can give a smaller imaginary one. Positions are those of the molecule and the atoms that hold it, with the vacuum along +z."}, "known_errors": ["This method's transition states missed our check against measurements: r²SCAN+rVV10 put 18 of 19, mostly of small molecules on silicon and metals, lower against the gas than experiments do, and was off by 0.38 eV on average (76% of their mean size, or 3.7 decades in a rate at 250 °C), and rev-vdW-DF2 by 0.30 eV (59%). A second check judged r²SCAN+rVV10's mean errors by pass marks that we fixed beforehand. Its measurements are mostly of small molecules, and its desorptions mostly of weakly bound ones, near 200 K. The 55 free-energy barriers to desorption from metals were 22% off, mostly too high, which passes, but is no better than guessing one value for all (rev-vdW-DF2 was 30% off, mostly too low, and misses). Without Au and Ag r²SCAN+rVV10's error is 32%, which would miss. The 31 on bare oxides and graphite were 18% off, which passes (rev-vdW-DF2 was 29% off, and misses). The 20 prefactors of desorption were 1.5 decades off, mostly too high, which only just passes, but is no better than guessing one value for all. The 16 free-energy barriers to a first reaction on metals were 26% off, mostly too low, which misses (rev-vdW-DF2 was 26% off, mostly too low, and misses). The 14 free-energy barriers to a layer's decomposition on metals were 51% off, mostly too high, which misses, and is no better than guessing one value for all (rev-vdW-DF2 was 50% off, and misses). The worst was four times too high, in a perfect layer that left its fragments no free site, and 3 more layers gave no value. The 10 chances that a precursor reacts at a collision were 4.2 decades off, too high in 8, which misses, and is no better than guessing one value for all (rev-vdW-DF2 was 4.0 decades off, too high in 8, and misses). About half of those references are our estimates from the dose that saturates a face, whereas the calculation is for its best site. The 12 chances that H₂ or CH₄ reacts at a collision with a metal were 1.6 decades off, too high in 12, which passes (rev-vdW-DF2 was 1.0 decades off, too high in 10, and passes). The 43 full layers' densities were 27% off, which misses. On metals the outcome was right for 42 of 43 molecules that react on heating, and 18 of 27 that leave whole, which misses. Another 5 of its slowest cases hadn't ended. No rate was checked for a precursor of Mo, Ru or Hf, on a native oxide, or for any precursor on a layer.", "Outside the rates, energies are electronic ones, extrapolated to no smearing, with no zero-point, thermal or entropy terms and no spin–orbit coupling. They hold for this slab and coverage, and the slab's size wasn't varied for this case.", "The layer is one small, perfect patch, and its neighbours' rearranging adds noise to every energy. A molecule beside a gap, a step or an earlier loss may go much sooner. One that has made further bonds to the face or to its neighbours, which this layer leaves out, may go much later.", "These are calculated steps on ideal slabs, and no forecast of whether or where a film grows, even where the methods agree. A rule that we built on such steps called 22 of 50 published cases of selective deposition rightly (44%), where always saying “no selectivity” gets 25."], "doubts": ["The step C₆H₆N* + H* → aniline uses up a cell's 2 remaining acidic H, so by itself it can take at most 2 of its 4 molecules, and only thins the layer.", "Some of these results are doubtful; see the notes after them."], "reactions": [{"sort": "leaving with a proton of the face's", "equation": "C₆H₆N* + H* → aniline", "reacting_bonds": {"where_the_path's_search_began": "with the proton of an OH bonded to two Ti, for the second molecule that was tried", "bonds_to_form": ["H108–N110"], "bonds_to_break": ["O101–H108"], "bonds_free_to_break_or_stay": ["N110–Ti99"]}, "outcome": "One saddle was found on the path.", "values": [{"quantity": "energy of the highest saddle, from the surface before it", "eV": {"r²SCAN+rVV10": 0.55, "HSE06-D3(BJ)": 0.6, "optB88-vdW": 0.49, "rev-vdW-DF2": 0.5, "r²SCAN+rVV10 in VASP": 0.54}, "agreement": "The slab's 4 methods with dispersion agree on the sign, and span 0.11 eV, or 20% of r²SCAN+rVV10's value."}, {"quantity": "reaction energy with all the products on the surface, from the surface before it", "eV": {"r²SCAN+rVV10": -0.29, "HSE06-D3(BJ)": -0.29, "optB88-vdW": -0.29, "rev-vdW-DF2": -0.25, "r²SCAN+rVV10 in VASP": -0.3}, "agreement": "The slab's 4 methods with dispersion agree on the sign, and span 0.04 eV, or 14% of r²SCAN+rVV10's value."}, {"quantity": "reaction energy with the by-product in the gas, from the surface before it", "eV": {"r²SCAN+rVV10": 1.14, "HSE06-D3(BJ)": 1.33, "optB88-vdW": 1.19, "rev-vdW-DF2": 0.97, "r²SCAN+rVV10 in VASP": 1.15}, "agreement": "The slab's 4 methods with dispersion agree on the sign, and span 0.36 eV, or 32% of r²SCAN+rVV10's value."}, {"quantity": "desorption energy of the by-product, which includes the surface's relaxation afterwards, with no barrier searched for", "eV": {"r²SCAN+rVV10": 1.43, "HSE06-D3(BJ)": 1.62, "optB88-vdW": 1.47, "rev-vdW-DF2": 1.21, "r²SCAN+rVV10 in VASP": 1.44}, "agreement": "The slab's 4 methods with dispersion agree on the sign, and span 0.41 eV, or 29% of r²SCAN+rVV10's value."}], "states": [{"state": "the path's start", "is": "a minimum", "energy_eV": 0.15, "lengths_Å": {"H108–N110": 3.79, "O101–H108": 0.98, "N110–Ti99": 1.94}}, {"state": "the saddle", "is": "a saddle", "energy_eV": 0.55, "lengths_Å": {"H108–N110": 1.49, "O101–H108": 1.11, "N110–Ti99": 2.04}, "angles_deg": {"O101–H108–N110": 167, "Ti99–N110–H108": 100}, "imaginary_wavenumber_per_cm": 438, "bonded_neighbours_Å": {"Ti99": "O11 1.75, O71 1.88, O88 1.88, O50 2.14, N110 2.04", "O101": "H108 1.11, Ti49 1.91, Ti28 2.06", "H108": "O101 1.11", "N110": "H117 1.02, C111 1.42, Ti99 2.04"}, "bader_charges_e": {"Ti99": 2.28, "O101": -1.23, "H108": 0.59, "N110": -1.26}, "gap_eV": {"r²SCAN+rVV10": 1.36, "HSE06-D3(BJ)": 2.22}, "dipole_e_Å": 0.98}, {"state": "the path's end", "is": "a minimum", "energy_eV": -0.29, "lengths_Å": {"H108–N110": 1.02, "O101–H108": 3.68, "N110–Ti99": 2.19}, "bonded_neighbours_Å": {"Ti99": "O11 1.73, O88 1.84, O71 1.89, O50 2.00, N110 2.19", "O101": "Ti49 1.79, Ti28 1.93", "H108": "N110 1.02", "N110": "H117 1.02, H108 1.02, C111 1.44, Ti99 2.19"}, "bader_charges_e": {"Ti99": 2.28, "O101": -1.12, "H108": 0.42, "N110": -1.17}, "gap_eV": {"r²SCAN+rVV10": 1.48, "HSE06-D3(BJ)": 2.38}, "dipole_e_Å": 1.24}, {"state": "the surface after the step", "is": "a minimum", "bonded_neighbours_Å": {"Ti99": "O11 1.74, O88 1.80, O71 1.83, O50 1.93", "O101": "Ti49 1.80, Ti28 1.89"}, "bader_charges_e": {"Ti99": 2.27, "O101": -1.11}, "gap_eV": {"r²SCAN+rVV10": 1.19, "HSE06-D3(BJ)": 2.06}, "band_edges_from_the_vacuum_eV": {"r²SCAN+rVV10": {"highest_filled": -5.1, "lowest_empty": -3.91}, "HSE06-D3(BJ)": {"highest_filled": -5.51, "lowest_empty": -3.45}}, "dipole_e_Å": 0.89}, {"state": "the leaving gas", "is": "a molecule of C₆H₇N", "lengths_Å": {"H108–N110": 1.01}, "bonded_neighbours_Å": {"H108": "N110 1.01", "N110": "H117 1.01, H108 1.01, C111 1.39"}, "bader_charges_e": {"H108": 0.39, "N110": -1.15}, "homo_lumo_gap_eV": {"r²SCAN+rVV10": 4.29, "HSE06-D3(BJ)": 5.05}}], "vibrations_at_its_top": {"method": "r²SCAN+rVV10, harmonic, with imaginary wavenumbers written as negative", "moving_atoms": "C6H7N", "zero_point_energy_less_the_reactants_eV": -0.1, "wavenumbers_per_cm": [3401, 3224, 3168, 3160, 3155, 3141, 1634, 1620, 1530, 1502, 1485, 1379, 1361, 1279, 1248, 1203, 1188, 1180, 1104, 1050, 1020, 1011, 981, 922, 904, 847, 841, 775, 718, 659, 632, 593, 522, 463, 414, 270, 195, 133, 74, 67, 53, -321]}, "positions_Å": {"the saddle": "O11 -1.20 9.11 13.88; Ti28 2.76 9.98 15.60; Ti49 2.33 12.98 15.76; O50 0.47 6.88 13.82; O71 -1.59 7.01 15.63; O88 1.50 8.72 15.38; Ti99 -0.33 8.33 15.18; O101 1.28 11.41 15.44; H108 0.43 10.85 15.88; N110 -0.48 9.86 16.51; C111 -1.63 10.53 17.00; C112 -2.08 11.68 16.35; C113 -3.07 12.46 16.94; C114 -3.62 12.09 18.16; C115 -3.23 10.90 18.76; C116 -2.24 10.12 18.18; H117 0.09 9.58 17.32; H118 -1.61 11.99 15.42; H119 -3.39 13.37 16.45; H120 -4.36 12.71 18.63; H121 -3.68 10.59 19.70; H122 -1.90 9.21 18.67", "the surface after the step": "O11 -1.24 9.09 13.88; Ti28 2.50 10.21 15.55; Ti49 2.45 13.18 15.73; O50 0.57 6.82 13.85; O71 -1.63 7.03 15.66; O88 1.04 9.07 15.68; Ti99 -0.31 8.11 14.98; O101 1.59 11.77 14.99"}}], "rates": {"about": "Rates are by transition-state theory, from each named method's energies on r²SCAN+rVV10's structures, with a value for each temperature. The spread is the range of the methods' logarithms. rev-vdW-DF2 and optB88-vdW are close kin, so their agreement shows little. Gases are ideal, with their translation, rigid rotation, symmetry number and spin. Calculated vibrations are r²SCAN+rVV10's harmonic ones, of the whole molecule and of the surface's light atoms that it engages. A small imaginary one counts as real, and any under 50 cm⁻¹ is raised to that. Every site is taken to cover 0.2 nm², to match the calculated one, to ignore its neighbours and to trap each molecule that strikes it while it's empty. Desorption follows from that by detailed balance. “At once” marks a constant over kT/h, about 10¹³ s⁻¹, where this theory fails and no spread is given. A reaction's rate is how fast an unreacted site is converted for good, if that were its only reaction. A layer's group that leaves as a molecule counts as lost only once it's in the gas. Tunnelling, other conformers and a weakly bound molecule's free gliding are left out, so the spread isn't the whole error. These are single steps on an ideal face, and not rates of growth.", "celsius": [150, 250, 350, 450], "reactions": [{"equation": "C₆H₆N* + H* → aniline", "vibrations": "calculated", "over_its_transition_state": {"log10_prefactor_per_second_at_250_C": 12.7, "arrhenius_activation_energy_eV_at_250_C": {"r²SCAN+rVV10": 0.46, "rev-vdW-DF2": 0.41, "optB88-vdW": 0.4, "HSE06-D3(BJ)": 0.51}, "log10_rate_constant_per_second": {"r²SCAN+rVV10": [7.2, 8.2, 8.9, 9.5], "rev-vdW-DF2": [7.7, 8.7, 9.3, 9.8], "optB88-vdW": [7.9, 8.9, 9.5, 9.9], "HSE06-D3(BJ)": [6.6, 7.7, 8.5, 9.1], "spread": [1.3, 1.2, 1.0, 0.8]}}, "log10_reverse_rate_constant_per_second": {"r²SCAN+rVV10": [4.4, 5.9, 7.0, 7.8], "rev-vdW-DF2": [5.5, 6.8, 7.8, 8.4], "optB88-vdW": [5.2, 6.6, 7.6, 8.3], "HSE06-D3(BJ)": [3.7, 5.4, 6.6, 7.4], "spread": [1.8, 1.4, 1.2, 1.0]}, "desorption_of_its_by_product": {"log10_prefactor_per_second_at_250_C": 18.1, "arrhenius_activation_energy_eV_at_250_C": {"r²SCAN+rVV10": 1.29, "rev-vdW-DF2": 1.08, "optB88-vdW": 1.34, "HSE06-D3(BJ)": 1.49}, "log10_rate_constant_per_second": {"r²SCAN+rVV10": [2.7, 5.7, 7.7, 9.1], "rev-vdW-DF2": [5.3, 7.8, 9.4, 10.6], "optB88-vdW": [2.2, 5.2, 7.3, 8.8], "HSE06-D3(BJ)": [0.4, 3.8, 6.1, 7.7], "spread": [4.9, 4.0, 3.3, 2.9]}}, "log10_rate_per_site_per_second": {"r²SCAN+rVV10": [2.7, 5.7, 7.6, 8.9], "rev-vdW-DF2": [5.3, 7.7, 9.1, 9.7], "optB88-vdW": [2.2, 5.2, 7.3, 8.7], "HSE06-D3(BJ)": [0.4, 3.8, 6.1, 7.7], "spread": [4.9, 3.9, 3.0, 2.0]}}]}, "notes_on_the_results": {"doubts": ["This is one patch of 1.5 nm² of one glass, whose sites differ from each other and from other patches'. It has a hollow about 5 Å deep. In r²SCAN+rVV10 its three water molecules gain 1.35, 1.05 and 0.44 eV in turn, so the last is too weakly bound to stay even in moist air, and the second would probably desorb in a hot, dry reactor.", "The layer is crowded, in that its weakest molecule gains 0.3 eV less than a lone one in r²SCAN+rVV10. Any one molecule's loss can relieve that, so a fast loss may only thin the layer."]}, "run_times": ["r²SCAN+rVV10 relaxation in our DFT code, with the learned potential PET-MAD choosing the steps, 2 runs (147 to 161 atoms): 111 to 160 s each on 16 vCPUs (AMD EPYC, Intel Xeon).", "r²SCAN+rVV10 single point in our DFT code, with a search for lower electronic states, 6 runs (147 to 161 atoms): 298 to 422 s each on 16 vCPUs (AMD EPYC, Intel Xeon).", "search for the step's paths with the learned potential PET-MAD and D3(BJ) (161 atoms): 5,173 s on 32 vCPUs (AMD EPYC).", "r²SCAN+rVV10 search for saddles and their ends in our DFT code, with the learned potential PET-MAD choosing the steps (161 atoms): 981 s on 16 vCPUs (AMD EPYC).", "r²SCAN+rVV10 relaxation of a molecule in our DFT code, with the learned potential PET-MAD choosing the steps (14 atoms): 62 s on 8 vCPUs (Intel Xeon).", "r²SCAN+rVV10 single point of a molecule in our DFT code, with a search for lower electronic states (14 atoms): 73 s on 8 vCPUs (Intel Xeon).", "rev-vdW-DF2 single point of a molecule in our DFT code, with a search for lower electronic states (14 atoms): 35 s on 8 vCPUs (Intel Xeon).", "optB88-vdW single point of a molecule in our DFT code, with a search for lower electronic states (14 atoms): 31 s on 8 vCPUs (Intel Xeon).", "HSE06-D3(BJ) single point of a molecule in our DFT code, with a search for lower electronic states (14 atoms): 47 s on 8 vCPUs (Intel Xeon).", "rev-vdW-DF2 single point in our DFT code, with a search for lower electronic states (161 atoms): 157 s on 16 vCPUs (Intel Xeon).", "optB88-vdW single point in our DFT code, with a search for lower electronic states (161 atoms): 79 s on 16 vCPUs (AMD EPYC).", "HSE06-D3(BJ) single point in our DFT code, with a search for lower electronic states (161 atoms): 24 s on one H200.", "rev-vdW-DF2 single points on 3 structures in our DFT code, with a search for lower electronic states (161 atoms): 272 s on 16 vCPUs (AMD EPYC).", "optB88-vdW single points on 3 structures in our DFT code, with a search for lower electronic states (161 atoms): 359 s on 16 vCPUs (AMD EPYC).", "HSE06-D3(BJ) single points on 3 structures in our DFT code, with a search for lower electronic states (161 atoms): 68 s on one H200.", "r²SCAN+rVV10 force constants by finite differences in our DFT code, 7 runs (147 to 161 atoms): 146 to 1,500 s each on 16 vCPUs (AMD EPYC, Intel Xeon).", "r²SCAN+rVV10 force constants by finite differences in our DFT code (14 atoms): 655 s on 8 vCPUs (AMD EPYC)."]}